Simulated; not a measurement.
{"formula": "Zr5Ru6Zn", "space_group": "Immm", "property": "electric field gradients and quadrupole couplings", "method": {"name": "r²SCAN", "program": "dft", "known_error": "In our tests on 74 crystals, 83 quadrupole couplings of various elements lay typically 10% from the measured ones, and within 25% four times in five, though small ones can be far off."}, "notes": ["The gradients are for atoms at rest. Vzz is the tensor's principal value of largest size. A coupling is the size of eQVzz/h, for the isotope's tabulated quadrupole moment Q (Stone, IAEA, INDC(NDS)-0833, 2021). A site's number counts its element's sites in the structure's order."], "caution": "Some of these results are doubtful; see the notes after them.", "structure": {"cell": {"a": 4.538, "b": 6.471, "c": 13.599}, "sites": [["Zr", "2a", 0, 0, 0], ["Zr", "4i", 0, 0, 0.3453], ["Zr", "4j", 0.5, 0, 0.1699], ["Ru", "4h", 0, 0.2581, 0.5], ["Ru", "8l", 0, 0.2479, 0.1675], ["Zn", "2d", 0.5, 0, 0.5]], "relaxed_in": "r²SCAN", "starting_structure": "a guess, made by putting other elements into another crystal's structure, and relaxing or resizing it with learned potentials"}, "values": {"sites": {"Zr1": {"Vzz_1e21_V_per_m2": -3.88, "asymmetry": 0.36, "isotope": "91Zr", "quadrupole_coupling_size_MHz": 16.5, "highest_NQR_line_MHz": 4.84}, "Zr2": {"Vzz_1e21_V_per_m2": 0.8, "asymmetry": 0.6, "isotope": "91Zr", "quadrupole_coupling_size_MHz": 3.41, "highest_NQR_line_MHz": 0.964}, "Zr3": {"Vzz_1e21_V_per_m2": 0.71, "asymmetry": 0.56, "isotope": "91Zr", "quadrupole_coupling_size_MHz": 3.03, "highest_NQR_line_MHz": 0.861}, "Ru1": {"Vzz_1e21_V_per_m2": 5.22, "asymmetry": 0.72, "isotope": "101Ru", "quadrupole_coupling_size_MHz": 58.1, "highest_NQR_line_MHz": 16.1}, "Ru2": {"Vzz_1e21_V_per_m2": -3.69, "asymmetry": 0.57, "isotope": "101Ru", "quadrupole_coupling_size_MHz": 41.0, "highest_NQR_line_MHz": 11.6}, "Zn": {"Vzz_1e21_V_per_m2": -0.18, "asymmetry": 0.38, "Vzz_axis": "along c", "isotope": "67Zn", "quadrupole_coupling_size_MHz": 0.546, "highest_NQR_line_MHz": 0.159}}}, "ground_state": {"method": "r²SCAN", "program": "dft", "energy_above_hull_meV_per_atom": 0, "magnetic_order": "none"}, "notes_on_the_results": {"notes": ["At Zn, a coarser mesh of k-points changes the gradient by 19%.", "At Zr1, Zr2, Zr3, Ru1 and Ru2, a coarser mesh of k-points may change the gradient by up to a quarter, or by 0.04 × 10²¹ V/m² where it is small."]}, "run_times": {"this_property": ["r²SCAN single point with electric field gradients, 2 runs (12 atoms): 12 s (480 k-points) and 17 s (960 k-points) on 16 vCPUs (AMD EPYC)."]}}